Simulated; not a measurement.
{"formula": "C16H21BrO", "space_group": "P2_1", "property": "orbital make-up of the electronic states", "method": {"name": "r²SCAN+rVV10, with Löwdin's projections of the states", "program": "our DFT code", "known_error": "In our tests on 61 crystals, our DFT code and VASP agreed within 0.05 eV on a centre and 1 point on a share nine times in ten, but another choice of orbitals often changes a share by 10 to 60% of itself, and typically moves a centre by 0.1 eV, or by 0.3 for an early metal's d and 0.7 for a metal's p."}, "notes": ["Our DFT code projects the states on free atoms' orbitals, made orthogonal by Löwdin's method, and our own script averages over energy, so counts and shares are approximate.", "A shell's centre is the mean energy of the middle 80% of its filled states, over all its element's atoms, and its marks are the means around their 10% and 90% points. Its count includes its share of the bonds, so a formally empty shell has one too.", "What a shell has below the lowest energy that is counted, as in the 2s bands of N, O and F, is left out, so its count can be short.", "Energies are from the valence-band top, and states are counted down to −12 eV. A shell may have gaps between its marks, so its centre is a mean and needn't be a level. Weight in a distant band can pull a mark far out, and the centre too.", "The shares of the highest filled and the lowest empty state are means over any states that are degenerate with them. Those within 0.3 eV can differ, since a flatter band nearby can outweigh that state.", "The rest of the states lies in shells that aren't named, such as most elements' outer s, or in no orbital, as between the atoms.", "These states are calculated without spin–orbit coupling, which would split Br 4p.", "The remaining notes are on the crystal's structure and ground state.", "In a crystal of molecules, the gap in r²SCAN+rVV10 was typically 35 to 45% narrower than by G₀W₀ in our tests."], "values": {"filled_shells": {"C 2p": {"electrons_per_atom": 2.9, "centre_eV": -4.99, "lower_mark_eV": -8.9, "upper_mark_eV": -1.7}, "H 1s": {"electrons_per_atom": 0.7, "centre_eV": -5.51, "lower_mark_eV": -9.8, "upper_mark_eV": -2.8}, "O 2p": {"electrons_per_atom": 4.1, "centre_eV": -4.87, "lower_mark_eV": -8.5, "upper_mark_eV": -1.4}, "Br 4p": {"electrons_per_atom": 5.0, "centre_eV": -2.85, "lower_mark_eV": -5.8, "upper_mark_eV": -1.6}}, "shares_within_0.3_eV_of_the_valence_band_top_percent": {"C 2p": 65, "O 2p": 16, "Br 4p": 14, "H 1s": 3, "the rest": 1}, "shares_within_0.3_eV_of_the_conduction_band_bottom_percent": {"C 2p": 82, "H 1s": 4, "Br 4p": 2, "the rest": 11}, "shares_of_the_highest_filled_state_percent": {"C 2p": 67, "Br 4p": 15, "O 2p": 14, "H 1s": 3, "the rest": 1}, "shares_of_the_lowest_empty_state_percent": {"C 2p": 86, "H 1s": 4, "Br 4p": 1, "O 2p": 1, "the rest": 9}}, "structure": {"cell": {"a": 9.983, "b": 7.003, "c": 10.04, "beta": 93.98}, "sites": [["C", "2a", 0.0127, -0.0079, 0.0014], ["C", "2a", 0.0478, 0.9896, 0.1376], ["C", "2a", 0.0471, 0.4894, 0.7673], ["C", "2a", 0.1135, 0.9931, 0.8982], ["C", "2a", 0.1244, 0.4959, 0.0364], ["C", "2a", 0.1742, 0.6379, 0.4803], ["C", "2a", 0.1839, 0.4962, 0.8046], ["C", "2a", 0.1905, 0.2706, 0.5182], ["C", "2a", 0.2209, 0.5, 0.9429], ["C", "2a", 0.2346, 0.4702, 0.5571], ["C", "2a", 0.29, 0.4975, 0.7027], ["C", "2a", 0.3291, 0.3371, 0.4911], ["C", "2a", 0.3691, 0.686, 0.7124], ["C", "2a", 0.389, 0.3273, 0.7265], ["C", "2a", 0.3957, 0.4933, 0.1171], ["C", "2a", 0.4429, 0.2829, 0.5908], ["H", "2a", 0.0138, 0.4816, 0.6626], ["H", "2a", 0.0639, 0.984, 0.7981], ["H", "2a", 0.0939, 0.7064, 0.5315], ["H", "2a", 0.1314, 0.5926, 0.3821], ["H", "2a", 0.1198, 0.2578, 0.4318], ["H", "2a", 0.1547, 0.4973, 0.142], ["H", "2a", 0.1726, 0.1245, 0.9052], ["H", "2a", 0.1831, 0.8735, 0.9123], ["H", "2a", 0.1782, 0.1641, 0.595], ["H", "2a", 0.2492, 0.7471, 0.4637], ["H", "2a", 0.3037, 0.809, 0.6913], ["H", "2a", 0.3349, 0.204, 0.7625], ["H", "2a", 0.3494, 0.3608, 0.3877], ["H", "2a", 0.3628, 0.3577, 0.1578], ["H", "2a", 0.357, 0.6123, 0.1736], ["H", "2a", 0.4176, 0.7021, 0.812], ["H", "2a", 0.4461, 0.6864, 0.6402], ["H", "2a", 0.4743, 0.1335, 0.5836], ["H", "2a", 0.4679, 0.3611, 0.8031], ["H", "2a", 0.4689, 0.8709, 0.4254], ["H", "2a", 0.5047, 0.4992, 0.1224], ["O", "2a", 0.3544, 0.5073, 0.9791], ["Br", "2a", 0.2338, 0.988, 0.1982]], "relaxed_in": "r²SCAN+rVV10", "starting_structure": "a measured one from the Crystallography Open Database"}, "ground_state": {"method": "r²SCAN+rVV10", "program": "our DFT code", "energy_above_hull_meV_per_atom": 150, "magnetic_order": "none"}, "run_times": {"this_property": ["Our DFT code, r²SCAN+rVV10 single point with density of states (78 atoms, 36 k-points, 288-point k-mesh for the density of states): 4.0 min on 16 vCPUs (AMD EPYC)."]}}